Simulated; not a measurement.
{"material": "amorphous Zr₃₂Ta₂₇Al₂₆Hf₁₅ oxide", "family": "optical oxide films and glasses", "design": {"base": "Zr", "second": "Hf", "second_percent": 15, "third": "Ta", "third_percent": 27, "fourth": "Al", "fourth_percent": 26}, "nominal_atomic_percent": {"Al": 8.65, "Hf": 4.99, "O": 66.72, "Ta": 8.99, "Zr": 10.65}, "method": "One cell of this glass, which learned potentials quenched from the melt and DFT then relaxed. One cell's values scatter about the glass's. Springs kept the hot anions from pairing. So fast a quench leaves more disorder than a real glass has, and the composition may really crystallise or unmix. VASP then calculated the cells in r²SCAN+rVV10 at one k-point, without spin. A cell counts as relaxed if no force is over 0.15 eV/Å. A learned potential proposes how the ions follow a strain or a field, and directions in which it slides are pinned. That can leave one cell's modulus a fifth too high. The moduli are Voigt's averages, an upper bound. Neighbours are counted within 1.32 times the cation's usual distance to its three nearest anions, and their means are over the cations. The mean bond length averages each kind of bond's median. The formation energy is from the elements' crystals and molecules, whose runs had their own cutoff and k-meshes, with no correction. The electrons' responses are plain r²SCAN's. The spectrum is of independent electrons on a finer mesh, with the empty bands raised by HSE06's shift. Tauc's line is fitted where α is 30,000 to 200,000 per cm, and no gap is given where it ends well below the cells' lowest transitions. The index is at 633 nm, from ε∞ in a finite field, with that spectrum's dispersion.", "check_against_measurements": {"summary": "Against measurements on dense films and bulk glasses of oxides and oxynitrides, this method's mean error, and its root-mean-square error in a change, were: density 1% low and 5% (45 cases); Young's modulus 18% low and 21% (29 cases); index 1% high and 3% (34 cases); dielectric constant κ 3% low and 37% (76 cases); Tauc gap 13% low and 23% (31 cases, and 1 with no value). Over amorphous materials of all sorts, they were 1% high and 2% for 50 bond lengths, and 1% high and 13% for 53 coordination numbers. No formation energy or thermal conductivity was compared.", "properties": {"density": {"bar": "met", "least_change_taken_as_resolved": "12%"}, "Young's modulus": {"bar": "missed, with an error in a change of 21% (23% among films), against a bar of 11% and 64% for predicting no change", "least_change_taken_as_resolved": "26%"}, "refractive index": {"bar": "missed, with an error in a change of 4.1% among films, against a bar of 3.5% and 19% for predicting no change", "least_change_taken_as_resolved": "7%"}, "dielectric constant κ": {"bar": "missed, with an error in a change of 37% (45% among films), against a bar of 15% and 90% for predicting no change", "least_change_taken_as_resolved": "57%"}, "Tauc gap": {"bar": "missed, with an error in a change of 23%, against a bar of 9% and 39% for predicting no change", "least_change_taken_as_resolved": "26%"}, "mean bond length": {"bar": "missed, with an error in a change of 2.7% among films, against a bar of 2% and 22% for predicting no change", "least_change_taken_as_resolved": "4%"}, "mean coordination number": {"bar": "missed, with an error in a change of 13% (15% among films), against a bar of 10% and 69% for predicting no change", "least_change_taken_as_resolved": "17%"}}}, "known_limit": "In the comparison with measurements, five of nine films with much La or Zr had a calculated κ of 1.6 to 1.8 times the measured one, though two of LaLuO₃ had a third too little. So a rise in κ that comes from adding either may not be real.", "atoms_in_the_cell": {"Al": 8, "Hf": 5, "O": 67, "Ta": 10, "Zr": 10}, "density_g_per_cm3": 6.715, "youngs_modulus_gpa": 128.462, "mean_coordination": 5.818, "mean_bond_length_angstrom": 2.019, "formation_energy_ev_per_atom": -3.372, "static_dielectric_constant": 18.256, "refractive_index": 2.082, "tauc_gap_ev": 4.854, "bulk_modulus_gpa": 89.175, "shear_modulus_gpa": 50.981, "electronic_dielectric_constant": 4.189, "hse06_gap_between_levels_at_gamma_ev": 4.525, "failures": [], "structure_from_the_learned_potential": {"cubic_cell_side_angstrom": 10.771, "positions_angstrom": {"Al": [[4.053, 6.569, 2.548], [5.547, 5.315, 4.97], [9.892, 2.509, 5.342], [6.8, 2.419, 4.409], [1.562, 2.195, 10.232], [5.398, 7.544, 10.557], [7.525, 4.936, 9.548], [9.273, 2.406, 9.957]], "Hf": [[10.522, 10.012, 10.088], [2.229, 4.036, 1.669], [3.934, 10.304, 10.546], [10.514, 10.195, 5.307], [6.616, 7.2, 7.569]], "O": [[9.151, 0.701, 9.697], [3.712, 10.678, 1.747], [7.265, 3.633, 3.053], [0.97, 0.8, 9.252], [7.625, 0.999, 3.502], [0.258, 9.483, 8.1], [4.063, 9.908, 5.283], [7.981, 5.347, 1.257], [1.997, 3.901, 3.694], [5.214, 1.759, 3.504], [5.893, 3.667, 5.507], [4.219, 3.613, 1.204], [5.327, 6.559, 1.318], [7.206, 0.887, 8.068], [2.568, 6.14, 1.682], [10.696, 8.039, 5.838], [0.307, 4.762, 1.107], [2.927, 1.534, 6.817], [9.19, 8.659, 4.049], [8.177, 2.579, 5.725], [0.026, 7.636, 1.731], [9.13, 2.6, 0.987], [9.774, 2.685, 3.5], [3.259, 1.587, 10.007], [6.151, 4.133, 10.52], [6.082, 9.409, 3.186], [4.878, 7.257, 8.759], [4.094, 4.686, 8.801], [2.728, 7.603, 6.694], [7.74, 0.252, 1.205], [9.264, 5.467, 9.87], [10.452, 0.281, 3.52], [7.03, 6.799, 9.931], [7.926, 7.801, 1.997], [10.444, 0.127, 1.176], [2.237, 6.443, 9.38], [0.344, 5.871, 7.719], [4.643, 5.142, 3.425], [5.287, 2.522, 8.437], [3.842, 7.762, 3.761], [2.792, 4.861, 6.492], [8.702, 10.333, 6.134], [1.322, 9.042, 3.716], [0.01, 1.213, 6.132], [1.662, 9.985, 6.048], [7.01, 5.146, 7.833], [6.773, 8.503, 5.807], [2.388, 1.006, 3.855], [3.684, 8.195, 0.13], [6.002, 1.003, 5.796], [1.665, 9.668, 0.331], [6.781, 6.38, 4.18], [10.751, 3.98, 5.767], [6.619, 9.262, 8.231], [8.096, 3.254, 9.029], [3.226, 10.053, 8.565], [5.798, 9.288, 10.759], [5.577, 0.937, 0.041], [8.675, 7.466, 7.702], [1.482, 6.611, 4.477], [1.533, 2.054, 1.289], [2.284, 3.874, 10.305], [8.672, 9.091, 10.278], [10.76, 7.631, 9.91], [9.889, 5.795, 3.618], [0.071, 3.079, 9.56], [5.081, 6.271, 6.422]], "Ta": [[10.673, 7.486, 3.589], [9.139, 1.109, 2.3], [4.419, 3.201, 9.933], [6.968, 10.345, 6.641], [7.306, 8.118, 3.736], [10.47, 7.635, 7.651], [2.772, 8.554, 5.058], [3.541, 6.202, 7.844], [1.483, 4.842, 5.194], [1.929, 0.207, 7.674]], "Zr": [[9.333, 4.312, 2.289], [5.862, 0.354, 2.162], [1.832, 7.576, 0.318], [1.608, 0.194, 2.247], [0.455, 5.053, 9.619], [7.215, 10.602, 9.89], [8.792, 7.22, 0.255], [6.894, 2.977, 7.343], [6.048, 4.631, 1.783], [3.921, 1.115, 5.058]]}}, "structure_relaxed_by_dft": {"cubic_cell_side_angstrom": 10.662, "positions_angstrom": {"Al": [[4.017, 6.563, 2.547], [5.451, 5.274, 4.899], [9.815, 2.439, 5.348], [6.739, 2.395, 4.356], [1.528, 2.164, 10.162], [5.35, 7.473, 10.453], [7.444, 4.88, 9.425], [9.164, 2.399, 9.876]], "Hf": [[10.394, 9.92, 9.954], [2.262, 3.989, 1.695], [3.847, 10.188, 10.372], [10.29, 10.024, 5.344], [6.524, 7.1, 7.495]], "O": [[9.039, 0.713, 9.569], [3.667, 10.578, 1.693], [7.264, 3.574, 3.026], [0.926, 0.793, 9.174], [7.547, 0.965, 3.487], [0.141, 9.465, 7.879], [4.209, 9.882, 5.484], [7.973, 5.352, 1.335], [1.951, 3.813, 3.694], [5.15, 1.792, 3.427], [5.797, 3.645, 5.424], [4.205, 3.53, 1.232], [5.281, 6.496, 1.312], [7.095, 0.825, 7.898], [2.526, 6.106, 1.727], [10.625, 7.926, 5.738], [0.342, 4.737, 1.069], [2.808, 1.653, 6.74], [9.116, 8.443, 3.982], [8.107, 2.573, 5.651], [10.593, 7.478, 1.685], [9.099, 2.603, 1.002], [9.746, 2.632, 3.508], [3.186, 1.535, 9.931], [6.131, 4.075, 10.451], [6.033, 9.398, 3.227], [4.802, 7.174, 8.689], [4.086, 4.605, 8.719], [2.725, 7.611, 6.701], [7.64, 0.324, 1.146], [9.174, 5.408, 9.754], [10.324, 0.226, 3.566], [6.953, 6.714, 9.817], [7.758, 7.82, 1.908], [10.299, 0.045, 1.191], [2.213, 6.349, 9.327], [0.394, 5.801, 7.609], [4.532, 5.086, 3.383], [5.184, 2.438, 8.304], [3.972, 7.787, 3.751], [2.717, 4.844, 6.382], [8.416, 10.231, 5.939], [1.429, 8.902, 3.543], [10.639, 1.13, 6.224], [1.657, 9.916, 5.871], [6.916, 5.07, 7.72], [6.689, 8.312, 5.715], [2.418, 0.928, 3.839], [3.642, 8.103, 0.146], [5.936, 1.163, 5.732], [1.641, 9.574, 0.3], [6.722, 6.239, 4.038], [0.001, 3.852, 5.874], [6.461, 9.149, 8.109], [7.985, 3.196, 8.929], [3.101, 9.989, 8.413], [5.722, 9.23, 0.002], [5.484, 1.006, 10.62], [8.58, 7.355, 7.582], [1.687, 6.652, 4.487], [1.478, 2.037, 1.315], [2.296, 3.815, 10.218], [8.552, 8.997, 10.106], [0.002, 7.619, 9.737], [10.214, 5.566, 3.755], [0.069, 3.034, 9.448], [4.997, 6.224, 6.332]], "Ta": [[0.061, 7.413, 3.573], [9.047, 1.089, 2.308], [4.404, 3.094, 9.859], [6.676, 10.199, 6.483], [7.21, 8.026, 3.689], [10.367, 7.547, 7.583], [2.866, 8.527, 5.073], [3.485, 6.09, 7.764], [1.356, 4.827, 5.115], [1.797, 0.29, 7.518]], "Zr": [[9.324, 4.274, 2.316], [5.778, 0.375, 2.1], [1.797, 7.49, 0.33], [1.599, 0.146, 2.235], [0.475, 4.975, 9.52], [7.122, 10.514, 9.734], [8.719, 7.158, 0.27], [6.796, 2.922, 7.229], [6.016, 4.59, 1.805], [3.9, 1.22, 5.053]]}}, "run_times": ["melt and quench on the learned potential PET-MAD-S 1.6 (with VASP's single points, to correct its pressure), 6 runs (100 to 102 atoms): 3,153 to 6,646 s each on 4 vCPUs (AMD EPYC, Intel Xeon).", "r²SCAN+rVV10 relaxation in VASP, 6 runs (100 to 102 atoms): 329 to 854 s each on 16 vCPUs (AMD EPYC, Intel Xeon).", "r²SCAN response to a field in VASP, 4 runs (100 to 102 atoms): 813 to 2,303 s each on 16 vCPUs (AMD EPYC, Intel Xeon).", "r²SCAN+rVV10 force constants in VASP, 4 runs (100 to 102 atoms): 534 to 738 s each on 16 vCPUs (AMD EPYC).", "r²SCAN+rVV10 elastic constants in VASP, 5 runs (100 to 102 atoms): 676 to 1,462 s each on 16 vCPUs (AMD EPYC, Intel Xeon).", "HSE06 levels in VASP, 4 runs (100 to 102 atoms): 145 to 436 s each on 16 vCPUs (AMD EPYC, Intel Xeon).", "r²SCAN optical spectrum in VASP, 4 runs (100 to 102 atoms): 439 to 769 s each on 16 vCPUs (Intel Xeon).", "r²SCAN+rVV10 elastic constants in VASP, with no result: 1,364 s on 16 vCPUs (AMD EPYC)."]}